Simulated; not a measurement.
{"formula": "BaLa2ZnO5", "space_group": "I4/mcm", "property": "point defect", "of": {"defect": "Li on Zn's site"}, "method": {"name": "HSE06 supercell at one k-point, with the atoms held where r²SCAN left them after a search in PBEsol, and corrected for its size", "program": "VASP 6.6.1, with our DFT code for the band gap and the permittivities, and pydefect 0.10.1 for the correction", "known_error": "Only two deep acceptors' levels were checked, which were 0.06 and 0.13 eV deeper than measured; it binds localised holes less deeply than our study in r²SCAN, by up to 2 eV in the widest gaps."}, "notes": ["Charges from +1 to −1 were calculated, in a supercell of 72 atoms whose images lie 9.8 Å apart. There, at one mean-value k-point, away from Γ, VASP relaxed nine defect structures with PBEsol, and then, with r²SCAN, the best at each charge that the defect held. A relaxation stops, often at its first step in the second functional, once it is predicted to gain under 4 meV more in the first or 8 meV in the second, and that gain is counted. One that runs out of steps may have up to 50 meV left. The size correction (after Kumagai and Oba) uses a static permittivity of 25 to 34 by axis.", "This Li has no valence electron left to give once the defect's charge is −1, so at +1 the further holes are on the host's atoms. Only the nearest neighbours are listed, so longer bonds may be left out.", "The remaining notes are on the crystal's structure and ground state.", "The gap in r²SCAN is typically 20 to 30% too narrow, by our tests."], "caution": "Some of these results are doubtful; see the notes after them.", "structure": {"cell": {"a": 6.905, "c": 11.588}, "sites": [["Ba", "4a", 0, 0, 0.25], ["La", "8h", 0.1747, 0.6747, 0], ["Zn", "4b", 0, 0.5, 0.25], ["O", "4c", 0, 0, 0], ["O", "16l", 0.1452, 0.6452, 0.3661]], "relaxed_in": "r²SCAN", "starting_structure": "a measured one from the Crystallography Open Database"}, "values": {"host_band_gap_eV": 4.65, "stable_charges": [1, -1], "transition_levels": [{"charges": "+1/-1", "above_valence_band_eV": 0.71, "below_conduction_band_eV": 3.94}]}, "ground_state": {"method": "r²SCAN", "program": "our DFT code", "energy_above_hull_meV_per_atom": 0, "magnetic_order": "none"}, "notes_on_the_results": {"notes": ["VASP then ran HSE06 on three of the defect's structures and on the perfect cell, with the atoms held. Those are the states that were stable in r²SCAN or might become so, and the hybrid hasn't tested any other charge. The valence-band top is the perfect cell's highest level, moved by r²SCAN's step from its k-point to the true top, and the gap of 4.7 eV is HSE06's by our DFT code.", "As the Fermi level rises through the gap, the defect's charge goes from +1 to −1. (+1/−1) lies 0.71 eV above the valence-band top and 3.94 eV below the conduction-band bottom. It takes more than one electron at once (negative U), and there the charge 0 lies 0.22 eV higher.", "Counting from the valence-band top, the study from r²SCAN's energies, in the same gap, has (+1/0) at 0.55 eV; (0/−1) at 0.66 eV. That study's energy at a charge of 0 isn't plain r²SCAN's, whose self-interaction tends to spread a carrier. The trapped hole's energy is taken from its orbital, as calculated in the same structure without that carrier.", "At a charge of −1, it has 4 O at 1.98 Å, where Zn had 4 O at 1.95 Å. At a charge of +1, it has 4 O at 1.81 to 1.87 Å, where Zn had 4 O at 1.95 Å, and lies 0.3 Å off the site, and two O have formed a bond of 1.52 Å.", "With self-interaction taken out, the study in r²SCAN traps a hole 0.66 eV from the valence-band top, at a charge of 0. Methods can differ by half an eV or more on such a carrier, even on one structure.", "Much of the conduction-band bottom lies on La, whose 4f levels r²SCAN misplaces, so the defect's levels are less sure than usual.", "HSE06 often makes so wide a gap too narrow, by a few tenths of an eV or, in the widest, by over 2 eV, so levels may lie further from one edge or both than is given, and one just inside the true gap may be missed."]}, "run_times": {"this_property": ["Our DFT code, r²SCAN single point (18 atoms, 32 k-points): 10 s on 4 vCPUs (AMD EPYC).", "Our DFT code, HSE06 single point with band energies (18 atoms, 16 k-points, bands at 1 k-point): 37 s on 16 vCPUs (AMD EPYC).", "Our DFT code, r²SCAN single point with band energies (18 atoms, 75 k-points, bands at 4 k-points): 11 s on 4 vCPUs (AMD EPYC).", "Our DFT code, r²SCAN DFPT Γ-point phonons, permittivity and Born charges with their ground state (18 atoms, 32 k-points, further k-points of its own for the field's response): 23 s on 16 vCPUs (AMD EPYC).", "pydefect, finite-size charge corrections, 14 runs: 2 to 3 s each on 4 vCPUs, summing to 37 s.", "Its runs, timed or not, include those on the perfect crystal, and the semilocal search for the defect's structures."]}}